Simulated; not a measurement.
{"formula": "GeAsSe", "space_group": "C2/m", "property": "electronic permittivity and Born charges", "method": {"name": "HSE06 perturbation theory, with the ions held, on the structure from r²SCAN+rVV10", "program": "dft", "known_error": "In our tests of HSE06 on 19 crystals without moments, the electronic permittivity was typically 2% from the measured one, and at worst 35% too low."}, "notes": ["Those differ slightly, which adds to the error of any difference between the runs, and can by itself fail a check.", "The structure's stability wasn't tested in HSE06."], "caution": "Some of these results are doubtful; see the notes after them.", "values": {"electronic_permittivity": null, "refractive_index": null, "principal_refractive_indices": null, "birefringence": null, "reflectance_below_the_gap": null, "electronic_polarisability_Å3_per_formula_unit": null, "electronic_permittivity_tensor": null, "born_charges_e": null}, "structure": {"cell": {"a": 11.511, "b": 3.84, "c": 6.773, "beta": 93.78}, "sites": [["Ge", "4i", 0.0514, 0, 0.2916], ["As", "4i", 0.4003, 0, 0.9192], ["Se", "4i", 0.1454, 0, 0.6151]], "relaxed_in": "r²SCAN+rVV10", "starting_structure": "a calculated one from the Alexandria database"}, "ground_state": {"method": "r²SCAN+rVV10", "program": "dft", "energy_above_hull_meV_per_atom": 59, "magnetic_order": "none"}, "notes_on_the_results": {"notes": ["The numbers that follow are only as calculated, and are too unsure to count as results. The response to a field didn't converge with the k-points of our usual mesh, and no finer one was run.", "Electronic permittivity ε∞, with the ions held: 10.20 along b, and from 7.10 to 9.89 in the plane of a and c, with a mean of 9.06. Well below the gap and above the vibrations, the mean gives a refractive index of 3.011, and the birefringence is 0.530. Light that passes straight through the layers has indices of 3.134 and 3.195, which differ by 0.060.", "Born charges in e, as means over directions: Ge +2.30 (principal values +1.30, +2.51 and +3.08), As −0.86 (principal values −1.85, −0.71 and −0.02), Se −1.44 (principal values −2.38, −1.27 and −0.67).", "Where the gap without exact exchange is narrow or closed, as it is here, HSE06's electronic permittivity can be far off.", "The remaining notes are on the crystal's structure and ground state.", "The crystal lies 59 meV per atom above another structure of this formula, a measured one (COD 1524563) in space group Pnna.", "At its size, the gap in r²SCAN+rVV10 is typically 20 to 40% too narrow, by our tests, and can be under half the real one."]}, "run_times": {"this_property": ["HSE06 single point (6 atoms, 60 k-points): 15 s on 16 vCPUs (AMD EPYC).", "HSE06 DFPT permittivity and Born charges with their ground state (6 atoms, 60 k-points): 10 min on 16 vCPUs (AMD EPYC).", "r²SCAN DFPT permittivity and Born charges with their ground state (6 atoms, 60 k-points): 2.3 min on 4 vCPUs (AMD EPYC).", "r²SCAN DFPT permittivity and Born charges with their ground state (6 atoms, 288 k-points, further k-points of its own for the field's response): 52 s on 16 vCPUs (AMD EPYC).", "Together these used 3.1 vCPU-hours."]}}